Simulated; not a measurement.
{"formula": "MnBr2", "space_group": "P-3m1", "property": "orbital make-up of the electronic states", "method": {"name": "r²SCAN+U+rVV10 (U = 1.7 eV on Mn), with Löwdin's projections of the states", "program": "our DFT code", "known_error": "In our tests on eleven compounds of Cr to Ni, VASP's U, which acts on other orbitals than our DFT code's, gave the d states 1 to 9 points more of the valence edge, in one made the lowest empty state another band's, and moved the d states' centre up by up to 0.4 eV and the anion's p down by up to 0.6 in the five where those were compared, while another choice of orbitals often changes a share by 10 to 60% of itself."}, "notes": ["Our DFT code projects the states on free atoms' orbitals, made orthogonal by Löwdin's method, and our own script averages over energy, so counts and shares are approximate.", "A shell's centre is the mean energy of the middle 80% of its filled states, over all its element's atoms, and its marks are the means around their 10% and 90% points. Its count includes its share of the bonds, so a formally empty shell has one too.", "Energies are from the valence-band top, and states are counted down to −12 eV, or −17 for Br 4p. A shell may have gaps between its marks, so its centre is a mean and needn't be a level. Weight in a distant band can pull a mark far out, and the centre too.", "The U lowers the filled states of the shell that it acts on and raises the empty ones, so these figures depend on its size.", "The shares of the highest filled and the lowest empty state are means over any states that are degenerate with them. Those within 0.3 eV can differ, since a flatter band nearby can outweigh that state.", "The rest of the states lies in shells that aren't named, such as most elements' outer s, or in no orbital, as between the atoms. Most metals' empty p shells aren't projected on, so their neighbours' counts and shares take in part of that weight.", "These states are calculated without spin–orbit coupling, which would split Br 4p.", "The remaining notes are on the crystal's structure and ground state.", "In our tests on five chlorides and bromides, the gap in r²SCAN with a U was up to 1.5 eV too narrow.", "r²SCAN+U+rVV10 can choose the wrong magnetic order, or give one to a crystal that really has none."], "structure": {"cell": {"a": 3.861, "c": 6.243}, "sites": [["Mn", "1a", 0, 0, 0], ["Br", "2d", "1/3", "2/3", 0.243]], "relaxed_in": "r²SCAN+U+rVV10 (U = 1.7 eV on Mn)", "starting_structure": "a calculated one from the Materials Project"}, "values": {"filled_shells": {"Mn 3d": {"electrons_per_atom": 5.2, "centre_eV": -3.28, "lower_mark_eV": -4.3, "upper_mark_eV": -1.2}, "Br 4p": {"electrons_per_atom": 5.6, "centre_eV": -2.26, "lower_mark_eV": -4.0, "upper_mark_eV": -0.6}}, "shares_within_0.3_eV_of_the_valence_band_top_percent": {"Br 4p": 77, "Mn 3d": 22, "the rest": 1}, "shares_within_0.3_eV_of_the_conduction_band_bottom_percent": {"Mn 3d": 87, "Br 4p": 2, "the rest": 11}, "shares_of_the_highest_filled_state_percent": {"Br 4p": 78, "Mn 3d": 22}, "shares_of_the_lowest_empty_state_percent": {"Mn 3d": 85, "Br 4p": 1, "the rest": 14}}, "ground_state": {"method": "r²SCAN+U+rVV10", "program": "our DFT code", "energy_above_hull_meV_per_atom": 0, "magnetic_order": "antiferromagnetic"}, "run_times": {"this_property": ["Our DFT code, r²SCAN+U+rVV10 single point with density of states (6 atoms, 192 k-points, 1,445-point k-mesh for the density of states, spin-polarised): 10 s on 16 vCPUs (AMD EPYC)."]}}